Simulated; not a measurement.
{"formula": "TlPuHF6", "space_group": "P1", "property": "relaxed structure and formation energy", "method": {"name": "r²SCAN", "program": "dft", "known_error": "On compounds of Pa to Cm in our tests, with or without rVV10, it missed over 50 measured formation enthalpies by 0.07 to 0.08 eV per atom and 147 volumes by 2.2% on average."}, "notes": ["The values with spin–orbit coupling rest on a further run, with no atom moved and the spins started along c. All the others leave it out. With Pa to Cm we haven't tested the coupling's effect on the formation energy against measurement, and it can differ much between functionals and between programs.", "The hull is built from a list of measured and predicted phases of these elements, in the same method. Most of those were relaxed by a learned potential and then loosely by DFT, which in a few left the potential's cell as it was.", "In our tests the cohesive energies of Th to Cm missed by up to 1 eV per atom.", "Without spin–orbit coupling, which lowers free atoms of Tl, Pb, Bi and Po, the cohesive energy is too high.", "The density takes Pu's mass number as 244.", "A label such as F1 counts that element's sites, in the structure's order.", "Our list of phases has no other structure of this formula, so none was compared.", "A partly filled 5f shell has several states in r²SCAN, and a calculation can end in one that is up to 0.1 eV per atom above the lowest, with another gap and another ranking of the magnetic orders.", "The moments on plutonium are the spins alone, without the orbital moment, which opposes the spin and is usually as large or larger. The real moments on plutonium, and their order, may be quite different, or they may vanish.", "Plutonium has no stable isotope, so this crystal is radioactive.", "r²SCAN can choose the wrong magnetic order, or give one to a crystal that really has none."], "caution": "Some of these results are doubtful; see the notes after them.", "structure": {"cell": {"a": 4.343, "b": 5.447, "c": 6.665, "alpha": 100.27, "beta": 85.09, "gamma": 104.21}, "sites": [["Tl", "1a", 0, 0, 0], ["Pu", "1a", 0.5552, 0.3971, 0.5414], ["H", "1a", -0.0186, 0.8971, 0.481], ["F", "1a", 0.0878, 0.4406, 0.4448], ["F", "1a", 0.2113, 1.0115, 0.569], ["F", "1a", 0.4814, 0.6641, 0.8025], ["F", "1a", 0.5611, 0.1941, 0.2358], ["F", "1a", 0.7629, 0.7864, 0.4084], ["F", "1a", 0.7675, 0.2723, 0.7702]], "relaxed_in": "r²SCAN", "before_relaxation": {"source": "a calculated one from the Alexandria database", "space_group": "P1", "cell": {"a": 5.182, "b": 5.333, "c": 6.324, "alpha": 96.24, "beta": 93.68, "gamma": 106.46}, "sites": [["Tl", "1a", 0, 0, 0], ["Pu", "1a", 0.5857, 0.37, 0.5014], ["H", "1a", 0.0912, 0.8643, 0.4976], ["F", "1a", 0.2584, 0.4352, 0.3241], ["F", "1a", 0.2936, 0.9895, 0.5853], ["F", "1a", 0.5451, 0.6, 0.7824], ["F", "1a", 0.6272, 0.1435, 0.2138], ["F", "1a", 0.8829, 0.7439, 0.4117], ["F", "1a", 0.8936, 0.2766, 0.6847]]}}, "values": {"formation_energy_eV_per_atom": -2.923, "energy_above_hull_meV_per_atom": 84, "cohesive_energy_eV_per_atom": 4.36, "band_gap_eV": 1.51, "gap_is_direct": false, "least_direct_gap_eV": 1.54, "density_g_per_cm3": 6.23, "volume_Å3_per_atom": 16.69, "magnetic_order": "ferromagnetic", "kind_of_order_is_decided_in_this_method": false, "net_moment_μB_per_formula_unit": 4.0, "formation_energy_with_spin_orbit_eV_per_atom": -2.919, "band_gap_with_spin_orbit_eV": 1.5, "dimensions_of_bonding": 3, "is_polar": true, "nearest_neighbours_Å": {"H–F": 1.09, "Pu–F": 2.12, "Tl–F": 2.67}, "neighbours": {"Tl": "7 F at 2.67 to 3.16 Å [1 more F at 3.45 Å]", "Pu": "7 F at 2.12 to 2.39 Å", "H": "2 F at 1.09 and 1.18 Å (176° apart)", "F1": "2 Pu at 2.26 and 2.31 Å (144° apart)", "F2 and F5": "1 H at 1.09 to 1.18 Å, 1 Pu at 2.29 to 2.39 Å and 1 Tl at 2.95 to 3.14 Å", "F3": "1 Pu at 2.12 Å and 2 Tl at 2.79 and 3.16 Å", "F4": "1 Pu at 2.14 Å and 2 Tl at 2.67 and 2.88 Å", "F6": "1 Pu at 2.13 Å and 1 Tl at 2.72 Å"}, "lowest_mixture_of_other_formulas": [{"formula": "TlPuF5", "space_group": "P2_1/c", "share_of_atoms": 0.389, "formation_energy_eV_per_atom": -3.385, "structure_is_by_analogy": true}, {"formula": "TlPu3F13", "space_group": "Pmc2_1", "share_of_atoms": 0.315, "formation_energy_eV_per_atom": -3.704, "structure_is_by_analogy": true}, {"formula": "TlH3F4", "space_group": "R-3c", "share_of_atoms": 0.296, "formation_energy_eV_per_atom": -1.77, "structure_is_by_analogy": true}], "energy_above_that_mixture_meV_per_atom": 84}, "notes_on_the_results": {"notes": ["DFT reaches this structure both by itself and after a learned potential has taken the relaxation's first steps. No distortion of lower symmetry was looked for, except any that an order of spins or orbitals brings, so the crystal may be unstable against one.", "The crystal's relaxation moved far from the starting structure.", "Through its 7 F, Tl shares edges with 2 Tl, and corners with 7 Pu. Through its 7 F, Pu shares corners with 7 Tl and 2 Pu.", "The formation energy is relative to hcp Tl, distorted δ-Pu (not its usual form, antiferromagnetic in r²SCAN, unlike the real metal), H₂ molecules and F₂ molecules.", "The magnetic order is undecided, since the lowest states are too close to rank with confidence.", "The band gap is indirect, from the zone-boundary point k = (0.5, −0.5, 0.5) to a point near k = (0.18, 0.01, 0.21). Both edges of the gap belong to the majority spin. The least direct gap within one spin lies at the zone-boundary point k = (0.5, −0.5, 0.5). r²SCAN puts the filled 5f levels of plutonium too high and the empty ones too low, so the real gap may be much wider than r²SCAN's, as it was by 1.5 to 2 eV in our tests of three dioxides. Here k is in the reciprocal axes of the conventional cell."]}, "run_times": {"relaxation_and_ground_state": ["The learned potential PET-OMat, first guess at the structure, which DFT may not use (9 atoms): 11 s on 4 vCPUs (AMD EPYC).", "r²SCAN single point, 11 runs (spin-polarised): from 2.3 min (9 atoms, 64 k-points) to 6.1 min (18 atoms, 24 k-points, light settings) on 4 vCPUs (Intel Xeon), summing to 52 min.", "r²SCAN single point, 9 runs (spin-polarised, light settings): from 26 s (18 atoms, 72 k-points) to 2.9 min (18 atoms, 32 k-points) on 16 vCPUs, summing to 13 min.", "r²SCAN relaxation, unconverged (9 atoms, 48 k-points, spin-polarised, 30 steps): 7.9 min on 16 vCPUs (Intel Xeon).", "r²SCAN relaxation, with its SCF unconverged, 7 runs (spin-polarised): from 30 s (9 atoms, 72 k-points) to 10 min (18 atoms, 144 k-points) on 16 vCPUs, summing to 22 min.", "r²SCAN relaxation, 6 runs (9 atoms, spin-polarised): from 32 s (48 k-points, 2 steps) to 15 min (72 k-points, 30 steps) on 16 vCPUs, summing to 30 min.", "r²SCAN relaxation, 2 runs (18 atoms, 144 k-points, spin-polarised, 2 steps): 4.4 to 7.0 min each on 32 vCPUs (Intel Xeon).", "r²SCAN single point with band energies, 2 runs (9 atoms, 288 k-points, spin-polarised): 2.6 min (bands at 238 k-points) and 6.7 min (bands at 30 k-points) on 16 vCPUs.", "r²SCAN single point with band energies (9 atoms, 48 k-points, bands at 20 k-points, spin-polarised): 6.0 min on 4 vCPUs (Intel Xeon).", "r²SCAN+SOC single point with band energies (9 atoms, 48 k-points, bands at 20 k-points): 51 s on 16 vCPUs (AMD EPYC).", "Together these used 32 vCPU-hours."]}}